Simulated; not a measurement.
{"case": "Sb in place of As or P at the interface of In₀.₅Ga₀.₅As on InP(001)", "method": "The results below are calculated by density functional theory, and not measured. Each follows the name of its functional. The learned potential PET-MAD relaxed 72 starting structures. From its lowest, r²SCAN in our DFT code (PAW, 500 eV, Gaussian smearing of 0.1 eV) relaxed 6 to 0.02 eV/Å on a shifted 3×3 k-mesh, and gave the listed sites' values on 5×5. The cell keeps the clean superlattice's size. HSE06, also in our DFT code, ran on the whole cell at r²SCAN's structures. Its value is its difference from r²SCAN on 2×2, added to r²SCAN's. Taking that on 2×2 with another shift instead moves the energies and shifts that are given by up to 0.01 eV. Band edges are the bulk crystal's in the same functional, placed in the cell by the potential at its atoms. For the lower density, only each region's lowest site, and any undistorted rival of a distorted one, were relaxed again by r²SCAN in a wider cell, with spin where they had it and values on 3×3. The meshes leave a change of under about 0.03 eV between the densities unresolved. A site has spin only where a moment is given. Nothing has spin–orbit coupling.", "check_against_measurements": "Eight partition energies, of B, P and As between Si or Ge and SiGe and of Be and Zn at junctions on GaAs and InP, were compared with values worked out from measured concentrations, after scaling to the measured alloy where that differed. r²SCAN had the preferred side right in all eight and missed them by 0.05 eV (root mean square), and HSE06 by 0.07 eV, against 0.12 eV for guessing no preference. Arsenic was tested only against Ge, and the values on Si are means over two ordered alloys, of which that with 25% Ge gave P no preference. No measurement tested the segregation energies to the interface itself, the shifts, the offsets, any interstitial, any other dopant or host, or any other sort of junction.", "numerical_checks": "In 13 cases at such junctions, r²SCAN single points in VASP came within 0.02 eV of our DFT code's for one segregation energy each and any shift, and a finer k-mesh moved those by up to 0.02 eV. A longer search found no lower site for that energy. In eight more, with Li, Na, Cu, Br, Tl, Pb, Sc and Cd, r²SCAN in VASP came within 0.03 eV.", "limits": "This is one ordered interface at 0 K, with one dopant atom in each cell. It has no steps, dislocations, vacancies, clusters or second phases, which can dominate a real sample, and nothing tests whether so much of the dopant would dissolve.", "interface": "Calculated figures here are r²SCAN's, unless another method is named. The cell is a coherent (001) superlattice of 28 Å of InP and 31 Å of In₀.₅Ga₀.₅As, in the zinc-blende structure, at r²SCAN's lattice constant of InP (a = 5.907 Å). The In₀.₅Ga₀.₅As is stretched by 0.3% in the plane. The In₀.₅Ga₀.₅As is an ordered stand-in for the random alloy, in which every As has two In and two Ga neighbours. Its cations have the CuAu order, along an axis in the interface's plane. At both interfaces the InP ends in In, which bonds to As. The atoms and the period were relaxed in r²SCAN from the ideal lattice's sites. No intermixed or stepped interface was tried, and there are no dislocations.", "definitions": "The segregation energy is that of the cell with Sb on the lowest site found at the interface, less that with it on the lowest found in one side's interior, both in place of As or P. It is negative where the dopant prefers the interface, which reaches from about 5.4 Å under the boundary to 3.0 Å over it. The boundary is the height at which InP, below, meets In₀.₅Ga₀.₅As. The energies in sites count from that lowest site at the interface. Every cell is neutral and has one dopant, so in an interior too the dopants form a sheet. Its carriers can pass to the other side, 1 to 2 nm away, so that reference isn't a bulk crystal's at a set Fermi level. The shift is the rise that the dopant gives to the bands of In₀.₅Ga₀.₅As against those of InP, from the electrostatic potential at each side's deep atoms, followed along its slope to the boundary. Only one of the cell's two interfaces is doped. An offset is the edge of In₀.₅Ga₀.₅As less that of InP. Sites that replace different atoms are compared at the chemical potentials that the crystals InP, InAs and GaAs set. It wasn't tried in place of In or Ga or as an interstitial, where it may lie lower.", "dopant_density_in_1e14_per_cm2": 1.43, "segregation_energy_eV": {"from the interior of InP": {"r2SCAN": -0.06, "HSE06": -0.06}, "from the interior of In₀.₅Ga₀.₅As": {"r2SCAN": 0.04, "HSE06": 0.04}}, "band_offset_shift_eV": {"r2SCAN": 0.01, "HSE06": 0.01}, "lowest_site_at_the_interface": {"relaxed_in": "r2SCAN", "place": "the first atomic layer of In₀.₅Ga₀.₅As", "sort": "in place of As", "height_over_the_boundary_A": 0.8, "neighbours": "1 Ga at 2.61 Å and 3 In at 2.74 to 2.75 Å", "replaces_atom": 77}, "partition_energy_eV": {"inside In₀.₅Ga₀.₅As less inside InP": {"r2SCAN": -0.1, "HSE06": -0.1}}, "band_offsets_eV": {"r2SCAN": {"clean": {"valence": 0.36, "conduction": -0.4}, "doped": {"valence": 0.37, "conduction": -0.39}}, "HSE06": {"clean": {"valence": 0.4, "conduction": -0.36}, "doped": {"valence": 0.41, "conduction": -0.35}}}, "at_a_lower_density_in_r2SCAN": {"dopant_density_in_1e14_per_cm2": 0.72, "segregation_energy_eV": {"from the interior of InP": -0.03, "from the interior of In₀.₅Ga₀.₅As": 0.04}, "band_offset_shift_eV": 0.0, "neighbours_at_the_interface": "1 Ga at 2.61 Å and 3 In at 2.75 to 2.76 Å"}, "sites": [{"relaxed_in": "r2SCAN", "place": "the interior of InP", "sort": "in place of P", "height_over_the_boundary_A": -14.1, "neighbours": "4 In at 2.74 Å", "replaces_atom": 37, "counts_as_the_interface": false, "energy_eV": {"r2SCAN": 0.06, "HSE06": 0.06}}, {"relaxed_in": "r2SCAN", "place": "the sixth atomic layer of InP", "sort": "in place of P", "height_over_the_boundary_A": -8.2, "neighbours": "4 In at 2.74 Å", "replaces_atom": 53, "counts_as_the_interface": false, "energy_eV": {"r2SCAN": 0.06}}, {"relaxed_in": "r2SCAN", "place": "the fourth atomic layer of InP", "sort": "in place of P", "height_over_the_boundary_A": -5.2, "neighbours": "4 In at 2.74 Å", "replaces_atom": 61, "counts_as_the_interface": true, "energy_eV": {"r2SCAN": 0.06}, "band_offset_shift_eV": {"r2SCAN": 0.0}}, {"relaxed_in": "r2SCAN", "place": "the second atomic layer of InP", "sort": "in place of P", "height_over_the_boundary_A": -2.3, "neighbours": "4 In at 2.74 to 2.75 Å", "replaces_atom": 69, "counts_as_the_interface": true, "energy_eV": {"r2SCAN": 0.03, "HSE06": 0.03}, "band_offset_shift_eV": {"r2SCAN": 0.0, "HSE06": 0.0}}, {"relaxed_in": "r2SCAN", "place": "the first atomic layer of In₀.₅Ga₀.₅As", "sort": "in place of As", "height_over_the_boundary_A": 0.8, "neighbours": "1 Ga at 2.61 Å and 3 In at 2.74 to 2.75 Å", "replaces_atom": 77, "counts_as_the_interface": true, "energy_eV": {"r2SCAN": 0.0, "HSE06": 0.0}, "band_offset_shift_eV": {"r2SCAN": 0.01, "HSE06": 0.01}}, {"relaxed_in": "r2SCAN", "place": "the interior of In₀.₅Ga₀.₅As", "sort": "in place of As", "height_over_the_boundary_A": 15.4, "neighbours": "2 Ga at 2.62 Å and 2 In at 2.74 to 2.75 Å", "replaces_atom": 117, "counts_as_the_interface": false, "energy_eV": {"r2SCAN": -0.04, "HSE06": -0.04}}], "change_in_an_electrons_potential_energy": {"about": "In r²SCAN, with the dopant on that lowest site: the median over the other atoms in slices of 4 Å, against the deep atoms of InP.", "height_over_the_boundary_A": [-26, -22, -19, -14, -10, -6, -2, 2, 6, 10, 14, 18, 22, 26, 29], "eV": [0.0, 0.0, 0.0, 0.0, 0.0, -0.01, -0.01, 0.0, 0.0, 0.01, 0.01, 0.0, 0.0, 0.0, 0.0]}, "structures": {"about": "Cartesian positions in Å, both relaxed in r²SCAN. The doped one has the lowest site at the interface, and began from PET-MAD's relaxed structure. Atoms count from 1.", "cell": [[8.3534, 0.0, 0.0], [0.0, 8.3534, 0.0], [0.0, 0.0, 59.037]], "boundary_z": 28.12, "clean": ["In 0.000 0.000 0.768", "In 4.177 4.177 0.768", "In 4.176 0.000 0.716", "In 0.000 4.177 0.716", "P 2.101 0.021 2.221", "P 6.277 4.197 2.221", "P 6.252 -0.022 2.221", "P 2.076 4.154 2.221", "In 2.088 2.088 3.721", "In 6.265 6.264 3.720", "In 2.088 6.264 3.679", "In 6.265 2.088 3.679", "P 4.186 2.090 5.176", "P 0.010 6.267 5.176", "P 4.166 6.262 5.176", "P -0.011 2.085 5.176", "In 0.000 -0.001 6.656", "In 4.176 4.176 6.656", "In 4.176 -0.001 6.651", "In 0.000 4.176 6.650", "P 2.089 0.001 8.130", "P 6.266 4.178 8.130", "P 6.264 -0.003 8.130", "P 2.087 4.174 8.130", "In 2.088 2.087 9.609", "In 6.265 6.264 9.609", "In 2.088 6.264 9.604", "In 6.264 2.088 9.604", "P 4.177 2.088 11.083", "P 0.001 6.264 11.083", "P 4.175 6.264 11.083", "P -0.002 2.087 11.083", "In -0.001 -0.001 12.560", "In 4.176 4.176 12.560", "In 4.176 -0.001 12.560", "In 0.000 4.176 12.560", "P 2.088 -0.001 14.037", "P 6.264 4.176 14.037", "P 6.265 -0.001 14.037", "P 2.088 4.176 14.037", "In 2.088 2.088 15.514", "In 6.264 6.264 15.514", "In 2.088 6.264 15.514", "In 6.264 2.088 15.514", "P 4.176 2.087 16.990", "P -0.001 6.263 16.990", "P 4.176 6.265 16.990", "P 0.000 2.089 16.990", "In -0.001 -0.001 18.465", "In 4.176 4.176 18.465", "In 4.176 -0.001 18.469", "In -0.001 4.176 18.469", "P 2.085 -0.002 19.944", "P 6.262 4.175 19.944", "P 6.267 0.001 19.944", "P 2.090 4.178 19.944", "In 2.087 2.088 21.418", "In 6.264 6.265 21.418", "In 2.088 6.265 21.423", "In 6.264 2.088 21.423", "P 4.173 2.078 22.897", "P -0.004 6.255 22.897", "P 4.178 6.275 22.898", "P 0.002 2.098 22.898", "In -0.001 0.000 24.353", "In 4.175 4.177 24.353", "In 4.176 0.000 24.395", "In -0.001 4.177 24.395", "P 2.066 -0.012 25.853", "P 6.242 4.165 25.853", "P 6.285 0.013 25.853", "P 2.109 4.189 25.853", "In 2.088 2.089 27.306", "In 6.264 6.266 27.306", "In 2.088 6.266 27.358", "In 6.265 2.089 27.358", "As 4.150 1.977 28.914", "As -0.026 6.154 28.914", "As 4.202 6.379 28.914", "As 0.026 2.202 28.914", "In -0.002 0.001 30.340", "In 4.175 4.178 30.341", "Ga 4.175 0.001 30.397", "Ga -0.001 4.178 30.397", "As 2.157 -0.106 31.833", "As 6.334 4.071 31.833", "As 6.193 0.108 31.834", "As 2.017 4.284 31.834", "In 2.087 2.089 33.274", "In 6.263 6.266 33.274", "Ga 2.087 6.266 33.320", "Ga 6.264 2.090 33.320", "As 4.248 2.003 34.763", "As 0.071 6.180 34.763", "As 4.103 6.353 34.763", "As -0.073 2.176 34.763", "In -0.001 0.001 36.225", "In 4.175 4.178 36.225", "Ga 4.176 0.001 36.231", "Ga -0.001 4.178 36.231", "As 2.169 -0.085 37.693", "As 6.346 4.092 37.693", "As 6.182 0.087 37.693", "As 2.005 4.264 37.694", "In 2.087 2.089 39.156", "In 6.264 6.266 39.156", "Ga 2.087 6.266 39.161", "Ga 6.264 2.089 39.162", "As 4.258 2.006 40.624", "As 0.081 6.183 40.624", "As 4.094 6.350 40.624", "As -0.083 2.173 40.624", "In -0.001 0.001 42.090", "In 4.176 4.178 42.090", "Ga 4.175 0.001 42.090", "Ga -0.001 4.178 42.090", "As 2.171 -0.082 43.555", "As 6.347 4.094 43.555", "As 6.181 0.084 43.555", "As 2.004 4.261 43.555", "In 2.088 2.089 45.021", "In 6.264 6.266 45.021", "Ga 2.088 6.266 45.021", "Ga 6.265 2.089 45.021", "As 4.260 2.006 46.486", "As 0.083 6.183 46.486", "As 4.093 6.348 46.487", "As -0.084 2.171 46.487", "In -0.001 0.000 47.954", "In 4.176 4.177 47.954", "Ga 4.176 0.000 47.950", "Ga -0.001 4.177 47.950", "As 2.174 -0.081 49.417", "As 6.350 4.095 49.417", "As 6.178 0.083 49.417", "As 2.002 4.259 49.417", "In 2.088 2.089 50.886", "In 6.265 6.266 50.885", "Ga 2.088 6.265 50.879", "Ga 6.265 2.089 50.880", "As 4.263 2.015 52.348", "As 0.086 6.192 52.348", "As 4.090 6.338 52.348", "As -0.087 2.161 52.348", "In 0.000 0.000 53.837", "In 4.177 4.176 53.837", "Ga 4.176 0.000 53.791", "Ga 0.000 4.176 53.791", "As 2.195 -0.071 55.278", "As 6.372 4.106 55.278", "As 6.158 0.070 55.277", "As 1.981 4.247 55.277", "In 2.088 2.088 56.770", "In 6.265 6.265 56.770", "Ga 2.088 6.264 56.714", "Ga 6.265 2.088 56.714", "As 4.289 2.114 58.197", "As 0.112 6.291 58.197", "As 4.064 6.239 58.197", "As -0.112 2.062 58.197"], "doped": ["In 0.004 -0.006 0.783", "In 4.181 4.171 0.783", "In 4.181 -0.006 0.730", "In 0.004 4.171 0.730", "P 2.105 0.017 2.232", "P 6.282 4.194 2.232", "P 6.256 -0.026 2.232", "P 2.079 4.151 2.232", "In 2.092 2.084 3.729", "In 6.268 6.261 3.729", "In 2.092 6.261 3.686", "In 6.269 2.084 3.686", "P 4.190 2.088 5.181", "P 0.014 6.265 5.181", "P 4.170 6.259 5.181", "P -0.007 2.082 5.181", "In 0.003 -0.003 6.657", "In 4.180 4.174 6.657", "In 4.180 -0.003 6.652", "In 0.003 4.174 6.652", "P 2.093 0.001 8.128", "P 6.269 4.177 8.128", "P 6.267 -0.004 8.128", "P 2.090 4.172 8.128", "In 2.091 2.087 9.604", "In 6.267 6.263 9.603", "In 2.092 6.264 9.598", "In 6.267 2.087 9.600", "P 4.180 2.088 11.076", "P 0.004 6.265 11.073", "P 4.178 6.265 11.075", "P 0.002 2.088 11.075", "In 0.002 -0.001 12.547", "In 4.179 4.177 12.549", "In 4.179 -0.001 12.549", "In 0.002 4.178 12.547", "P 2.090 0.000 14.022", "P 6.268 4.179 14.022", "P 6.269 0.000 14.022", "P 2.090 4.179 14.022", "In 2.088 2.090 15.492", "In 6.268 6.266 15.498", "In 2.090 6.266 15.498", "In 6.270 2.090 15.493", "P 4.178 2.090 16.960", "P 0.002 6.266 16.974", "P 4.179 6.268 16.970", "P 0.002 2.092 16.970", "In 0.002 0.004 18.444", "In 4.178 4.174 18.435", "In 4.178 0.008 18.440", "In 0.002 4.178 18.449", "P 2.092 0.009 19.915", "P 6.260 4.173 19.915", "P 6.265 0.011 19.915", "P 2.097 4.176 19.916", "In 2.091 2.092 21.397", "In 6.253 6.269 21.375", "In 2.104 6.270 21.381", "In 6.266 2.093 21.402", "P 4.176 2.083 22.881", "P -0.002 6.260 22.823", "P 4.181 6.281 22.872", "P 0.004 2.102 22.874", "In -0.001 -0.022 24.297", "In 4.178 4.184 24.333", "In 4.179 0.003 24.377", "In 0.000 4.208 24.336", "P 2.050 -0.032 25.812", "P 6.263 4.192 25.813", "P 6.305 -0.004 25.816", "P 2.092 4.221 25.811", "In 2.007 2.097 27.211", "In 6.277 6.268 27.308", "In 2.090 6.270 27.362", "In 6.347 2.098 27.276", "Sb 4.146 1.975 28.927", "As -0.020 6.154 28.925", "As 4.210 6.379 28.925", "As 0.031 2.203 28.918", "In 0.004 0.001 30.353", "In 4.181 4.265 30.440", "Ga 4.180 -0.095 30.509", "Ga 0.005 4.179 30.414", "As 2.137 -0.140 31.896", "As 6.360 4.074 31.888", "As 6.223 0.075 31.894", "As 2.002 4.291 31.892", "In 2.096 2.077 33.309", "In 6.298 6.250 33.352", "Ga 2.064 6.251 33.398", "Ga 6.273 2.077 33.361", "As 4.255 1.993 34.801", "As 0.077 6.168 34.860", "As 4.109 6.341 34.806", "As -0.063 2.166 34.807", "In 0.006 0.005 36.288", "In 4.182 4.166 36.268", "Ga 4.182 -0.010 36.274", "Ga 0.006 4.154 36.296", "As 2.181 -0.093 37.744", "As 6.346 4.074 37.745", "As 6.184 0.079 37.743", "As 2.018 4.246 37.746", "In 2.099 2.076 39.210", "In 6.270 6.254 39.199", "Ga 2.096 6.254 39.206", "Ga 6.265 2.077 39.214", "As 4.264 1.994 40.679", "As 0.087 6.171 40.666", "As 4.101 6.338 40.669", "As -0.077 2.161 40.669", "In 0.005 -0.012 42.132", "In 4.182 4.169 42.136", "Ga 4.182 -0.013 42.137", "Ga 0.005 4.167 42.131", "As 2.176 -0.095 43.597", "As 6.355 4.084 43.597", "As 6.188 0.072 43.598", "As 2.009 4.251 43.597", "In 2.093 2.078 45.059", "In 6.271 6.255 45.062", "Ga 2.093 6.255 45.061", "Ga 6.271 2.078 45.059", "As 4.265 1.997 46.522", "As 0.089 6.174 46.525", "As 4.098 6.337 46.523", "As -0.078 2.161 46.523", "In 0.005 -0.009 47.990", "In 4.181 4.167 47.989", "Ga 4.182 -0.009 47.983", "Ga 0.005 4.167 47.985", "As 2.180 -0.090 49.450", "As 6.356 4.086 49.450", "As 6.184 0.073 49.450", "As 2.008 4.249 49.450", "In 2.093 2.079 50.916", "In 6.270 6.256 50.915", "Ga 2.093 6.256 50.909", "Ga 6.270 2.080 50.910", "As 4.268 2.008 52.376", "As 0.091 6.185 52.375", "As 4.095 6.329 52.376", "As -0.082 2.152 52.376", "In 0.004 -0.008 53.863", "In 4.181 4.169 53.863", "Ga 4.181 -0.008 53.816", "Ga 0.004 4.169 53.815", "As 2.200 -0.077 55.300", "As 6.377 4.100 55.300", "As 6.162 0.063 55.300", "As 1.985 4.239 55.300", "In 2.092 2.081 56.791", "In 6.269 6.258 56.791", "Ga 2.093 6.258 56.733", "Ga 6.269 2.082 56.733", "As 4.294 2.109 58.214", "As 0.117 6.286 58.214", "As 4.068 6.233 58.214", "As -0.109 2.056 58.214"]}, "run_times": ["r²SCAN relaxation in our DFT code, 7 runs (160 atoms): 236 to 384 s each on 16 vCPUs (AMD EPYC).", "search of the dopant's sites with the learned potential PET-MAD (160 atoms): 165 s on 16 vCPUs (AMD EPYC).", "r²SCAN single point in our DFT code, 12 runs (2 to 160 atoms): 6 to 104 s each on 16 vCPUs (AMD EPYC).", "r²SCAN single point in our DFT code (160 atoms): 362 s on 60 vCPUs (Intel Xeon).", "r²SCAN single point in our DFT code, 10 runs (160 to 320 atoms): 218 to 564 s each on 32 vCPUs (AMD EPYC).", "HSE06 single point in our DFT code, 10 runs (160 atoms): 151 to 209 s each on 32 vCPUs (AMD EPYC).", "HSE06 single point in our DFT code, 2 runs (2 atoms): 7 to 9 s each on 16 vCPUs (AMD EPYC).", "r²SCAN relaxation in our DFT code, 4 runs (320 atoms): 201 to 573 s each on 32 vCPUs (AMD EPYC).", "r²SCAN band edges of a bulk crystal in our DFT code, 4 runs (2 to 8 atoms): 5 to 19 s each on 16 vCPUs (AMD EPYC).", "HSE06 band edges of a bulk crystal in our DFT code, 2 runs (2 to 8 atoms): 9 to 37 s each on 16 vCPUs (AMD EPYC)."]}